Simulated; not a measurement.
{"formula": "La2YPt", "space_group": "Pnma", "property": "plasma frequency and Fermi velocity", "method": {"name": "r²SCAN", "program": "The DFT code and BoltzTraP2 26.3.1", "known_error": "In our tests on 28 metals, its plasma frequencies missed the measured ones by 13% in the median and were mostly too high, most of all in the magnets Fe and FeSn, at 1.7 and 2.6 times the measured."}, "notes": ["BoltzTraP2 interpolated the bands from 1310 irreducible k-points. The sums over the Fermi surface are at 300 K, without spin–orbit coupling. The plasma frequency is Drude's, unscreened. All electrons are taken to have one mean free path λ, which isn't calculated. Correlations that make electrons heavier are left out.", "These are the figures of the magnetic order that is given, and can change much with that order."], "caution": "The crystal's structure or ground state is in some doubt; see the notes after the results.", "structure": {"cell": {"a": 7.273, "b": 10.422, "c": 6.629}, "sites": [["La", "8d", 0.175, 0.0666, 0.1787], ["Y", "4c", 0.0386, 0.25, 0.66], ["Pt", "4c", 0.378, 0.25, 0.4462]], "relaxed_in": "r²SCAN", "starting_structure": "a calculated one from the Alexandria database"}, "values": {"plasma_frequency_eV": 1.87, "rms_fermi_velocity_1e5_m_per_s": 1.98, "resistivity_times_mean_free_path_1e-16_ohm_m2": 30.1, "lowest_plasma_frequency_eV": 1.81, "highest_plasma_frequency_eV": 1.92, "resistivity_times_mean_free_path_along_best_axis_1e-16_ohm_m2": 28.0, "resistivity_times_mean_free_path_along_worst_axis_1e-16_ohm_m2": 32.1, "spin_polarisation_of_current_percent": -6}, "ground_state": {"method": "r²SCAN", "program": "dft", "energy_above_hull_meV_per_atom": 35, "magnetic_order": "ferromagnetic", "kind_of_order_is_decided_in_this_method": false}, "notes_on_the_results": {"notes": ["The plasma frequency is 1.92 eV along c, 1.87 along b and 1.81 along a, with a root mean square of 1.87.", "The resistivity times λ is 28.0 × 10⁻¹⁶ Ω m² along c, 30.5 along b and 32.1 along a, with a harmonic mean of 30.1.", "The mean plasma frequency is 1.28 eV for the majority spin and 1.36 eV for the minority spin, which add in squares. In these sums the two spins have 0.58 and 0.49 states per eV and atom, with root-mean-square velocities of 1.84 and 2.13 × 10⁵ m/s. With one relaxation time, the current's spin polarisation is 6%, in favour of the minority spin.", "The remaining notes are on the crystal's structure and ground state.", "The magnetic order is undecided, since the lowest states are too close to rank with confidence. DFT often gives a metal weak moments that the real one lacks, so this one's may not be real."]}, "run_times": {"this_property": ["r²SCAN single point with band energies, 12 runs (16 atoms, 200 k-points, spin-polarised): from 74 s (bands at 36 k-points) to 3.0 min (bands at 320 k-points) on 16 vCPUs (AMD EPYC), summing to 29 min.", "BoltzTraP2, band interpolation and Boltzmann transport, 5 runs (16 atoms): from 3 s (27 bands, 84 irreducible k-points) to 20 s (27 bands, 1,310 irreducible k-points) on 4 vCPUs (AMD EPYC), summing to 41 s.", "Together these used 7.7 vCPU-hours."]}}